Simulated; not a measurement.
{"formula": "TiCoNiSi", "space_group": "F-43m", "property": "magnetic moments under pressure", "method": {"name": "r²SCAN, from cells of slightly less and more volume with the shape and atoms relaxed, at 0 K", "program": "dft", "known_error": "In our tests of r²SCAN on three strongly magnetic metals, the net moment's fall with pressure was within 12% of the measured one in two of them, but three times too small in YFe₂, and in 29 crystals whose d ln m/d ln V was 1 or more, another meta-GGA found no magnetic order in half, and typically differed by a factor of two in the rest."}, "notes": ["The remaining notes are on the crystal's structure and ground state.", "r²SCAN puts the magnetic metals Cr, Fe and Co too low in energy beside many of their compounds, so one that has been made can seem unstable, most of all where that element is among its competing phases.", "r²SCAN can give a metal moments that are too large, or that the real one lacks, and can choose the wrong order."], "caution": "The crystal's structure or ground state is in some doubt; see the notes after the results.", "structure": {"cell": {"a": 5.741}, "sites": [["Ti", "4a", 0, 0, 0], ["Co", "4c", 0.25, 0.25, 0.25], ["Ni", "4d", 0.75, 0.75, 0.75], ["Si", "4b", 0.5, 0.5, 0.5]], "relaxed_in": "r²SCAN", "starting_structure": "a calculated one from the Open Quantum Materials Database"}, "values": {"log_moment_slope_with_log_volume": 1.42, "hydrostatic_bulk_modulus_GPa": 202}, "ground_state": {"method": "r²SCAN", "program": "dft", "energy_above_hull_meV_per_atom": 116, "magnetic_order": "antiferromagnetic"}, "notes_on_the_results": {"notes": ["With 2% less and more volume (steps of 0.02 in ln V), and the shape and atoms relaxed, in the same magnetic order, the pressure changes by +4.22 and −3.85 GPa, which is a bulk modulus of 202 GPa.", "The integral of the spin density's size, which is 0.45 μB per atom, changes by −2.90% when squeezed and by +2.77% when stretched, so d ln m/d ln V is 1.42.", "The remaining notes are on the crystal's structure and ground state.", "In its magnetic order, a distortion strains the crystal by up to 0.7% and shifts atoms by up to 0.04 Å, which is averaged out in the structure that is given."]}, "run_times": {"this_property": ["r²SCAN relaxation in a fixed cell, 5 runs (8 atoms, 864 k-points, spin-polarised): from 16 s (1 step) to 29 s (4 steps) on 16 vCPUs (Intel Xeon), summing to 1.9 min."]}}